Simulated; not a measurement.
{"formula": "Zr4SnSi", "space_group": "P4/mcc", "property": "relaxed structure and formation energy", "method": {"name": "r²SCAN", "program": "dft", "known_error": "On alloys and other crystals with few anions or none in our tests, it missed measured formation enthalpies by 0.05 eV per atom and volumes by 1.5% on average. Its competing phases and elements may have used any of our builds. Put on one zero, their energies agreed within 0.13 meV per atom in nine of ten, but about one magnetic run in fifty ended in another state."}, "notes": ["A learned potential took the relaxation's first steps, and DFT finished it. No distortion of lower symmetry was looked for, except any that an order of spins or orbitals brings, so the crystal may be unstable against one.", "The values with spin–orbit coupling rest on a further run, with no atom moved. All the others leave it out.", "The hull is built from a list of measured and predicted phases of these elements, in the same method. Most of those were relaxed by a learned potential and then loosely by DFT, which in a few left the potential's cell as it was.", "In our tests the cohesive energies of 22 transition metals missed by 0.4 eV per atom on average, and a compound carries its elements' errors in proportion.", "The states at the Fermi level are averaged over about 0.1 eV.", "Our list of phases has no other structure of this formula, so none was compared.", "r²SCAN puts grey tin, the reference for Sn, about 0.1 eV per atom too far below white tin, the metal (against the real difference in Mehl et al., arXiv:2010.07168). So a metal's formation energy can be about 0.1 eV too high for each Sn atom, as our fit to measured intermetallics also finds, with a wide scatter. That changes its energy above the hull only where elemental Sn is a competing phase."], "structure": {"cell": {"a": 6.776, "c": 5.531}, "sites": [["Zr", "8m", 0.1662, 0.3577, 0], ["Sn", "2a", 0, 0, 0.25], ["Si", "2c", 0.5, 0.5, 0.25]], "relaxed_in": "r²SCAN", "before_relaxation": {"source": "a calculated one from the Alexandria database", "space_group": "P4/mcc", "cell": {"a": 6.773, "c": 5.561}, "sites": [["Zr", "8m", 0.1675, 0.3588, 0], ["Sn", "2a", 0, 0, 0.25], ["Si", "2c", 0.5, 0.5, 0.25]]}}, "values": {"formation_energy_eV_per_atom": -0.652, "energy_above_hull_meV_per_atom": 63, "cohesive_energy_eV_per_atom": 5.77, "band_gap_eV": 0.0, "states_at_fermi_level_per_eV_per_atom": 0.45, "unenhanced_sommerfeld_coefficient_mJ_per_K2_per_mol_of_atoms": 1.05, "density_g_per_cm3": 6.69, "volume_Å3_per_atom": 21.16, "magnetic_order": "none", "formation_energy_with_spin_orbit_eV_per_atom": -0.654, "band_gap_with_spin_orbit_eV": 0.0, "states_at_fermi_level_with_spin_orbit_per_eV_per_atom": 0.45, "dimensions_of_bonding": 3, "is_polar": false, "nearest_neighbours_Å": {"Si–Si": 2.77, "Sn–Sn": 2.77, "Zr–Si": 2.82}, "neighbours": {"Zr": "2 Si at 2.82 Å, 11 Zr at 2.96 to 3.78 Å and 2 Sn at 3.01 Å", "Sn": "2 Sn at 2.77 Å and 8 Zr at 3.01 Å", "Si": "2 Si at 2.77 Å and 8 Zr at 2.82 Å"}, "lowest_mixture_of_other_formulas": [{"formula": "Zr6Sn2Si", "space_group": "P-62m", "share_of_atoms": 0.75, "formation_energy_eV_per_atom": -0.678, "structure_is_by_analogy": true}, {"formula": "Zr2Si", "space_group": "I4/mcm", "share_of_atoms": 0.25, "formation_energy_eV_per_atom": -0.827, "structure_is_from": "the Materials Project"}], "energy_above_that_mixture_meV_per_atom": 63}, "notes_on_the_results": {"notes": ["The formation energy is relative to ω-Zr (lower in r²SCAN than its usual form), grey Sn and diamond Si.", "No lower state came from starting with parallel spins."]}, "run_times": {"relaxation_and_ground_state": ["The learned potential PET-MAD, first guess at the structure, which DFT may not use (12 atoms): 9 s on 4 vCPUs (AMD EPYC).", "r²SCAN single point, 5 runs (12 atoms): from 9 s (128 k-points, light settings) to 20 s (360 k-points) on 4 vCPUs (AMD EPYC), summing to 80 s.", "r²SCAN relaxation, 2 runs (12 atoms): 10 s (144 k-points, 6 steps) and 12 s (360 k-points, 4 steps) on 16 vCPUs (AMD EPYC).", "r²SCAN single point with band energies (12 atoms, 160 k-points, bands at 108 k-points): 11 s on 16 vCPUs (AMD EPYC).", "r²SCAN single point with density of states (12 atoms, 108 k-points, 864-point k-mesh for the density of states): 12 s on 16 vCPUs (AMD EPYC).", "r²SCAN+SOC single point with density of states (12 atoms, 108 k-points, 864-point k-mesh for the density of states): 27 s on 16 vCPUs (AMD EPYC).", "Together these used 25 vCPU-minutes."]}}